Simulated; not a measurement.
{"formula": "Sr3SbP", "space_group": "Pnma", "property": "refractive index and optical absorption", "method": {"name": "r²SCAN+rVV10 by independent particles, moved to HSE06's gap, without excitons, local fields, phonons or spin–orbit coupling", "program": "dft", "known_error": "In our tests on 54 crystals with direct gaps over 1.2 eV, it missed the refractive index measured below the gap by 3% on average, while Abbe numbers were about a quarter too high, and absorption near the edge was often only half the measured."}, "notes": ["If p, d or f levels of Sb form a band edge, spin–orbit coupling mixes them, which can brighten a weak or forbidden transition, though not one that parity forbids, and can shrink the spread between polarisations.", "The onsets share the error of HSE06's gap. In our tests on 150 semiconductors to which it gave 1 to 4 eV, HSE06 missed the measured gap by 0.3 eV on average, and was up to about 1 eV too narrow in ionic ones.", "The remaining notes are on the crystal's structure and ground state.", "The gap in r²SCAN+rVV10 is typically 20 to 30% too narrow, by our tests."], "caution": "Some of these results are doubtful; see the notes after them.", "values": {"refractive_index_at_long_wavelengths": 2.72, "electronic_permittivity": 7.39, "refractive_index_at_589_nm": 3.5, "refractive_index_at_589_nm_by_polarisation": {"along a": 3.62, "along b": 3.49, "along c": 3.39}, "birefringence_at_long_wavelengths": 0.068, "birefringence_at_589_nm": 0.23, "abbe_number": null, "onset_of_direct_absorption_at_1_per_μm_eV": 1.77, "onset_above_band_gap_eV": 0.13, "onset_of_direct_absorption_at_10_per_μm_eV": 2.26, "direct_absorption_at_589_nm_per_μm": 4.6, "efficiency_of_an_ideal_solar_cell_0.5_μm_thick_by_direct_absorption_percent": 25.4}, "structure": {"cell": {"a": 8.293, "b": 11.159, "c": 7.808}, "sites": [["Sr", "4c", 0.0502, 0.25, 0.117], ["Sr", "8d", 0.1942, 0.0588, 0.6906], ["Sb", "4c", 0.428, 0.25, 0.9783], ["P", "4a", 0, 0, 0]], "relaxed_in": "r²SCAN+rVV10", "starting_structure": "a guess, made by putting other elements into another crystal's structure, and relaxing or resizing it with learned potentials"}, "ground_state": {"method": "r²SCAN+rVV10", "program": "dft", "energy_above_hull_meV_per_atom": 0, "magnetic_order": "none"}, "notes_on_the_results": {"notes": ["Every transition is moved up by 0.21 eV, which makes the least direct gap 1.64 eV, as in HSE06. That is also its band gap.", "The transition across r²SCAN+rVV10's least direct gap, at Γ, is weak: its Kane energy 2|p|²/m is 0.87 eV, as a mean over polarisations (0.00 along a, 2.6 along b and 0.00 along c). The first transition at that point whose mean Kane energy is 1 eV or more lies 0.10 eV higher.", "Some polarisation reaches 1 per μm at 1.74 eV, and at 2.04 eV all of them do, a spread of 0.30 eV. By axis, it is first reached at 1.74 eV along a, 2.04 eV along b and 1.79 eV along c.", "Up to 9 eV, the mean ε₂, smoothed, has peaks of 12 at 3.0 eV and 5.1 at 5.7 eV.", "Light of 589 nm lies above the direct gap, so the index there is the real part of a complex one, which we haven't tested and which can change fast with the wavelength. The mean index rises by 0.4311 from 656 to 486 nm, for an Abbe number of 5.8, which doesn't count, since the crystal absorbs at or near those wavelengths.", "Sunlight (AM1.5G) offers 24.4 mA/cm² above the band gap of 1.64 eV, of which a film 500 nm thick on a mirror, with no reflection at its front, absorbs 20.7. With only the radiative loss of a perfect absorber with that gap, a film's efficiency would be 25.4%.", "Spin–orbit coupling, which is left out, narrows the least direct gap by 0.08 eV, and may move the onsets by as much.", "The remaining notes are on the crystal's structure and ground state.", "Learned potentials relaxed some other structures of this formula and put them higher, and DFT didn't calculate them, so one may still be lower."]}, "run_times": {"this_property": ["HSE06 single point with band energies (20 atoms, 3×3×3 k-mesh, bands at 8 k-points): 42 s on 32 vCPUs (AMD EPYC).", "r²SCAN+rVV10 single point with independent-particle optics (20 atoms, 24 k-points, 182 empty bands): 6.9 min on 16 vCPUs (AMD EPYC).", "r²SCAN+rVV10 single point with independent-particle optics (20 atoms, 24 k-points, 1 k-point for the optics, 94 empty bands): 61 s on 4 vCPUs (AMD EPYC).", "Together these used 2.3 vCPU-hours."]}}